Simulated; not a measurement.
{"material": "amorphous C₅₃Si₂₅H₂₂ at 2.412 g/cm³", "family": "covalent amorphous films", "design": {"base": "C", "second": "H", "second_percent": 22, "third": "Si", "third_percent": 25, "fourth": null, "fourth_percent": 0, "packing": 95}, "nominal_atomic_percent": {"C": 53.0, "H": 22.0, "Si": 25.0}, "method": "One cell of this glass, which learned potentials quenched from the melt and DFT then relaxed. One cell's values scatter about the glass's. Springs hindered gas molecules from forming while it was hot, and where there is Si they also hinder any O from bonding to C or H. The density is an input. So fast a quench leaves far more dangling bonds than a real film has, and the composition may really crystallise or unmix. VASP then calculated the cells in r²SCAN+rVV10 at one k-point, without spin. A cell counts as relaxed if no force is over 0.15 eV/Å. A learned potential proposes how the ions follow a strain or a field, and directions in which it slides are pinned. That can leave one cell's modulus a fifth too high. The moduli are Voigt's averages, an upper bound. Neighbours are counted within 0.4 Å of the sum of their covalent radii but not across four-membered rings, and their means are over the atoms other than hydrogen. The mean bond length averages each kind of bond's median, and leaves out bonds to hydrogen. The formation energy is from the elements' crystals and molecules, whose runs had their own cutoff and k-meshes, with no correction. The electrons' responses are plain r²SCAN's. The spectrum is of independent electrons on a finer mesh, with the empty bands raised by HSE06's shift. The index is at 633 nm, from ε∞ in a finite field, with that spectrum's dispersion. A defect's absorption can pull a cell's index below √ε∞.", "check_against_measurements": {"summary": "Against measurements on deposited films, at their measured densities, this method's mean error, and its root-mean-square error in a change, were: Young's modulus 15% high and 31% (9 cases, and 4 with no value); index 31% high and 76% (10 cases, and 7 with no value); dielectric constant κ 4% low and 23% (13 cases, and 1 with no value). Over amorphous materials of all sorts, they were 1% high and 2% for 50 bond lengths, and 1% high and 13% for 53 coordination numbers. The index did no better than predicting no change. No formation energy or thermal conductivity was compared.", "properties": {"Young's modulus": {"bar": "missed, with an error in a change of 31%, against a bar of 22% and 143% for predicting no change", "least_change_taken_as_resolved": "37%"}, "dielectric constant κ": {"bar": "missed, with an error in a change of 23%, against a bar of 15% and 40% for predicting no change", "least_change_taken_as_resolved": "27%"}, "mean bond length": {"bar": "missed, with an error in a change of 2.7% among films, against a bar of 2% and 22% for predicting no change", "least_change_taken_as_resolved": "4%"}, "mean coordination number": {"bar": "missed, with an error in a change of 13% (15% among films), against a bar of 10% and 69% for predicting no change", "least_change_taken_as_resolved": "17%"}}, "failed": {"refractive index": "an error in a change of 76%, against a bar of 3.5% and 18% for predicting no change"}}, "atoms_in_the_cell": {"C": 62, "H": 26, "Si": 29}, "density_g_per_cm3": 2.412, "youngs_modulus_gpa": 214.007, "mean_coordination": 3.78, "mean_bond_length_angstrom": 1.799, "formation_energy_ev_per_atom": 0.246, "pressure_gpa": -1.63, "bulk_modulus_gpa": 123.733, "shear_modulus_gpa": 88.306, "hse06_gap_between_levels_at_gamma_ev": 0.432, "failures": ["It gave no response to a field. Its gap in r²SCAN is under 0.25 eV, which is too narrow for a finite field."], "structure_from_the_learned_potential": {"cubic_cell_side_angstrom": 10.296, "positions_angstrom": {"C": [[8.441, 0.432, 7.607], [3.196, 5.158, 4.928], [1.55, 0.281, 1.483], [3.287, 3.928, 2.8], [5.254, 8.334, 4.661], [6.905, 4.754, 1.073], [2.422, 6.218, 5.678], [9.478, 9.785, 7.09], [7.376, 7.37, 2.428], [1.347, 3.74, 6.976], [8.79, 0.375, 3.592], [4.001, 6.221, 2.107], [4.618, 1.121, 4.119], [2.348, 8.157, 7.899], [5.241, 9.661, 1.782], [9.724, 2.538, 1.591], [4.308, 5.056, 2.701], [7.717, 7.05, 9.759], [2.414, 8.962, 9.214], [9.253, 2.529, 5.762], [2.256, 4.627, 9.684], [1.086, 9.178, 1.199], [3.436, 2.962, 7.876], [1.411, 8.763, 6.862], [1.853, 2.865, 8.162], [0.369, 7.34, 3.65], [9.502, 5.584, 6.098], [0.893, 1.743, 7.956], [7.139, 0.549, 6.577], [6.374, 8.105, 7.524], [6.503, 7.918, 10.047], [8.308, 4.446, 3.745], [4.111, 1.581, 0.992], [4.151, 1.845, 7.323], [2.479, 4.431, 3.95], [8.107, 10.124, 0.74], [2.688, 6.615, 1.597], [2.775, 9.033, 3.67], [4.646, 5.083, 5.037], [1.697, 3.259, 9.721], [4.741, 0.198, 0.814], [3.936, 4.254, 7.942], [3.84, 0.452, 8.027], [6.337, 1.47, 9.205], [3.908, 9.917, 6.742], [9.236, 3.742, 8.692], [2.957, 8.791, 6.67], [6.711, 2.199, 2.132], [6.264, 6.604, 7.64], [6.787, 3.809, 6.952], [2.513, 0.208, 8.858], [3.105, 5.143, 8.724], [0.515, 9.781, 7.364], [1.88, 1.478, 4.818], [6.32, 8.907, 8.932], [1.267, 0.481, 8.088], [9.772, 5.238, 1.198], [6.531, 4.046, 10.291], [7.427, 6.177, 8.487], [5.364, 5.066, 3.758], [0.996, 4.29, 4.033], [1.149, 8.676, 10.048]], "H": [[2.196, 4.277, 6.586], [7.445, 8.216, 7.268], [8.317, 6.367, 7.866], [8.93, 6.502, 6.229], [0.917, 8.058, 6.203], [5.632, 7.25, 10.141], [2.765, 6.956, 0.566], [8.567, 7.701, 9.508], [0.234, 6.021, 1.15], [9.056, 9.582, 0.747], [0.301, 1.869, 1.691], [8.411, 9.646, 3.513], [1.684, 5.367, 10.219], [8.33, 5.544, 3.717], [9.762, 7.158, 3.062], [2.019, 5.766, 1.621], [2.661, 3.967, 1.899], [0.103, 8.224, 4.241], [0.305, 9.105, 9.504], [0.955, 7.597, 10.026], [7.199, 6.579, 5.114], [9.127, 9.009, 6.413], [0.037, 9.071, 1.511], [4.76, 6.99, 2.098], [9.878, 0.304, 3.702], [3.302, 8.648, 9.773]], "Si": [[8.06, 1.262, 5.069], [4.554, 9.599, 3.464], [2.408, 1.367, 0.183], [6.239, 1.788, 3.811], [6.781, 4.051, 2.813], [1.985, 0.437, 3.286], [5.712, 9.278, 6.268], [0.649, 5.94, 4.877], [8.361, 1.288, 1.944], [8.053, 6.187, 1.123], [0.108, 5.006, 7.618], [3.32, 7.891, 5.116], [6.123, 2.031, 7.402], [5.371, 5.053, 6.846], [3.508, 1.134, 5.638], [10.099, 3.64, 0.073], [0.788, 2.841, 5.36], [5.152, 0.012, 9.286], [5.835, 2.376, 0.447], [3.65, 2.042, 2.779], [9.865, 4.077, 2.721], [6.417, 6.995, 3.924], [1.786, 7.984, 2.541], [6.811, 8.751, 1.374], [7.586, 0.094, 9.252], [9.43, 2.152, 7.59], [8.333, 4.124, 5.62], [2.161, 6.333, 7.657], [7.461, 4.34, 8.665]]}}, "structure_relaxed_by_dft": {"cubic_cell_side_angstrom": 10.296, "positions_angstrom": {"C": [[8.452, 0.433, 7.607], [3.181, 5.133, 4.958], [1.593, 0.355, 1.55], [3.273, 3.924, 2.813], [5.23, 8.299, 4.673], [6.897, 4.742, 1.072], [2.407, 6.22, 5.686], [9.49, 9.787, 7.072], [7.353, 7.341, 2.428], [1.354, 3.765, 6.966], [8.754, 0.375, 3.592], [4.007, 6.215, 2.112], [4.628, 1.115, 4.113], [2.36, 8.157, 7.924], [5.212, 9.628, 1.777], [9.724, 2.537, 1.573], [4.3, 5.044, 2.71], [7.735, 7.039, 9.743], [2.436, 8.985, 9.225], [9.263, 2.539, 5.751], [2.256, 4.651, 9.709], [1.147, 9.227, 1.229], [3.444, 2.982, 7.906], [1.414, 8.76, 6.873], [1.863, 2.89, 8.165], [0.364, 7.344, 3.632], [9.488, 5.59, 6.084], [0.921, 1.761, 7.93], [7.134, 0.562, 6.579], [6.405, 8.107, 7.521], [6.501, 7.893, 10.024], [8.318, 4.436, 3.726], [4.115, 1.571, 0.983], [4.149, 1.861, 7.316], [2.476, 4.415, 3.97], [8.094, 10.105, 0.746], [2.704, 6.618, 1.582], [2.762, 9.017, 3.706], [4.632, 5.06, 5.086], [1.692, 3.259, 9.728], [4.73, 0.178, 0.81], [3.969, 4.254, 8.022], [3.84, 0.469, 8.027], [6.357, 1.457, 9.194], [3.9, 9.92, 6.734], [9.236, 3.721, 8.684], [2.952, 8.787, 6.692], [6.718, 2.178, 2.102], [6.231, 6.604, 7.669], [6.796, 3.805, 6.918], [2.526, 0.212, 8.86], [3.098, 5.156, 8.747], [0.522, 9.787, 7.365], [1.931, 1.543, 4.751], [6.341, 8.893, 8.909], [1.268, 0.495, 8.11], [9.792, 5.231, 1.175], [6.494, 4.042, 10.277], [7.456, 6.169, 8.468], [5.353, 5.052, 3.782], [0.979, 4.303, 4.036], [1.181, 8.718, 10.078]], "H": [[2.214, 4.291, 6.576], [7.479, 8.186, 7.25], [8.325, 6.386, 7.835], [8.914, 6.51, 6.218], [0.897, 8.053, 6.228], [5.63, 7.218, 10.104], [2.797, 6.967, 0.549], [8.572, 7.72, 9.509], [0.24, 6.027, 1.098], [9.027, 9.527, 0.78], [0.309, 1.876, 1.67], [8.34, 9.654, 3.505], [1.613, 5.385, 10.175], [8.341, 5.536, 3.685], [9.757, 7.148, 3.038], [2.027, 5.768, 1.59], [2.634, 3.967, 1.914], [0.093, 8.24, 4.215], [0.324, 9.147, 9.546], [0.983, 7.637, 10.071], [7.15, 6.496, 5.137], [9.142, 9.012, 6.384], [0.086, 9.169, 1.526], [4.782, 6.979, 2.11], [9.845, 0.259, 3.712], [3.331, 8.666, 9.784]], "Si": [[8.069, 1.274, 5.092], [4.541, 9.576, 3.478], [2.414, 1.434, 0.162], [6.245, 1.798, 3.789], [6.772, 4.05, 2.81], [1.896, 0.372, 3.363], [5.706, 9.267, 6.275], [0.623, 5.947, 4.875], [8.371, 1.282, 1.922], [8.061, 6.158, 1.109], [0.093, 5.01, 7.614], [3.316, 7.879, 5.147], [6.121, 2.037, 7.401], [5.361, 5.055, 6.881], [3.541, 1.146, 5.643], [10.095, 3.644, 0.061], [0.782, 2.889, 5.341], [5.16, 0.006, 9.27], [5.822, 2.374, 0.415], [3.661, 2.028, 2.777], [9.878, 4.08, 2.711], [6.392, 6.939, 3.93], [1.799, 7.97, 2.544], [6.79, 8.712, 1.354], [7.598, 0.06, 9.243], [9.435, 2.156, 7.575], [8.326, 4.144, 5.604], [2.14, 6.34, 7.691], [7.461, 4.335, 8.658]]}}, "run_times": ["melt and quenches on learned NEPs in LAMMPS, and an anneal on PET-MAD-S 1.6, 6 runs (117 to 119 atoms): 5,801 to 10,170 s each on 4 vCPUs (AMD EPYC).", "r²SCAN+rVV10 relaxation in VASP, 6 runs (117 to 119 atoms): 528 to 977 s each on 16 vCPUs (AMD EPYC).", "r²SCAN response to a field in VASP (119 atoms): 1,645 s on 16 vCPUs (AMD EPYC).", "r²SCAN+rVV10 force constants in VASP (119 atoms): 988 s on 16 vCPUs (AMD EPYC).", "r²SCAN+rVV10 elastic constants in VASP, 6 runs (117 to 119 atoms): 716 to 954 s each on 16 vCPUs (AMD EPYC, Intel Xeon).", "HSE06 levels in VASP, 4 runs (117 to 119 atoms): 97 to 645 s each on 16 vCPUs (AMD EPYC, Intel Xeon).", "r²SCAN optical spectrum in VASP, 4 runs (117 to 119 atoms): 508 to 838 s each on 16 vCPUs (AMD EPYC, Intel Xeon).", "r²SCAN response to a field in VASP, with no result, 3 runs: 46 to 73 s each on 16 vCPUs (AMD EPYC, Intel Xeon)."]}